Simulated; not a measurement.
{"formula": "Ca2Ni2Al3", "space_group": "C2/m", "property": "optical response and colour of a metal", "method": {"name": "r²SCAN", "program": "dft", "known_error": "In our tests on 21 metals, its reflectance near 633 nm missed the measured one by 4 percentage points in the median, but by 19 to 28 in copper, TiN and AuAl₂, and in an earlier test by 38 in VN."}, "notes": ["The spectrum is that of independent particles, without local fields or spin–orbit coupling. The free electrons' damping isn't calculated, but taken as 0.1 eV. The transitions between bands are smeared by 0.1 eV, and their lifetimes, which would smooth peaks and dips, are left out.", "A reflectance is a flat surface's at normal incidence, and the colour is that of its mirror reflection in daylight. They and ε are means over polarisations. The film is free-standing and has that mean ε, and the sunlight is AM1.5G. The sphere is far smaller than the wavelength, and a value for a range is a mean over photon energy.", "The lowest plasmon is taken as the first energy at which ε₁ rises through zero with an ε₂ under 2, or under 5 if that zero is sharp. The strongest peak of energy loss can lie far higher. Over 8 eV ε₁ often grazes zero, so the plasmon can be many eV wide, and another zero could have counted. Its energy hasn't been tested against measurement."], "values": {"unscreened_plasma_energy_of_free_electrons_eV": 4.12, "least_unscreened_plasma_energy_over_polarisations_eV": 3.08, "polarisation_of_plasmon_and_onset": "in the direction in which the crystal conducts best", "lowest_plasmon_eV": 13.53, "interband_onset_eV": null, "reflectance_percent": {"450 nm": 48, "550 nm": 50, "633 nm": 52, "650 nm": 53}, "permittivity_at_633_nm": {"ε1": -2.7, "ε2": 14}, "interband_ε2": {"0.5 eV": 48, "0.75 eV": 45, "1 eV": 28, "1.25 eV": 21, "1.5 eV": 17, "2 eV": 14, "3 eV": 10, "5 eV": 5.6}, "plasmonic_quality_−ε1/ε2_at_633_nm": 0.19, "colour_CIELAB": {"L*": 76, "a*": 0, "b*": 3, "C*": 3}, "sunlight_absorbed_by_an_opaque_piece_percent": 42, "daylight_through_a_10_nm_film_percent": 32, "width_of_hyperbolic_range_eV": 0.0, "absorption_of_a_small_sphere_in_water_um2_per_um3": {"400 to 700 nm": 21, "700 to 1350 nm": 6.9}, "mean_interband_ε2_from_800_to_2500_nm": 31}, "structure": {"cell": {"a": 10.523, "b": 4.029, "c": 7.128, "beta": 119.88}, "sites": [["Ca", "4i", 0.3612, 0, 0.2305], ["Ni", "4i", 0.3801, 0, 0.7978], ["Al", "2a", 0, 0, 0], ["Al", "4i", 0.1546, 0, 0.4369]], "relaxed_in": "r²SCAN", "starting_structure": "a calculated one from the Alexandria database"}, "ground_state": {"method": "r²SCAN", "program": "dft", "energy_above_hull_meV_per_atom": 21, "magnetic_order": "none"}, "notes_on_the_results": {"notes": ["The free electrons' plasma energy is 4.12 eV (5.1 along b, 4.0 at 44° from c and 3.1 at 14° from a). The plasmon is given for light polarised in the direction in which the crystal conducts best. With the transitions between bands, the lowest plasmon lies at 13.53 eV, where that polarisation's ε₁ rises through zero and ε₂, with the free electrons' part, is 0.40.", "For light polarised in the direction in which the crystal conducts best, the ε₂ of the transitions between bands is already over 1 at 0.3 eV, the lowest energy that is looked at, so no onset is given. A clear window, in which it stays under 1 just above the plasmon, is looked for only where the plasmon lies under 5 eV.", "At 633 nm, by axis, ε is −6.6 + 16i along b, −2.0 + 11i at 11° from a and 0.57 + 15i at 19° from c. Depending on the polarisation, the reflectance runs from 47 to 60%, a contrast of 13 points.", "The absorption of a small sphere of it in water has no strong, clear peak between 0.5 and 5 eV, but rises to 87 μm² per μm³ by 5 eV. The sphere's plasmon needs ε₁ near −3.5 and a small ε₂.", "From 2.75 eV to 5.50 eV, ε₁ is negative for one polarisation and positive for another, and that is the widest of several such stretches. But to count as hyperbolic it has to be larger in size than ε₂ in both, and no such range is 0.05 eV wide. Within that stretch it comes nearest at 4.36 eV, where ε is −3.8 + 5.3i at 48° from c and 1.3 + 6.7i at 18° from a."]}, "run_times": {"this_property": ["r²SCAN single point with independent-particle optics (7 atoms, 450 k-points, 93 bands, k·p interpolation between the k-points): 76 s on 4 vCPUs (AMD EPYC)."]}}